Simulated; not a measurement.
{"formula": "FrCaAsO4", "space_group": "P2_1/m", "property": "electric field gradients and quadrupole couplings", "method": {"name": "r²SCAN", "program": "dft", "known_error": "In our tests on 74 crystals, 83 quadrupole couplings of various elements lay typically 10% from the measured ones, and within 25% four times in five, though small ones can be far off."}, "notes": ["The gradients are for atoms at rest. Vzz is the tensor's principal value of largest size. A coupling is the size of eQVzz/h, for the isotope's tabulated quadrupole moment Q (Stone, IAEA, INDC(NDS)-0833, 2021). A site's number counts its element's sites in the structure's order.", "We haven't compared a gradient at Fr with measurement, so the known error doesn't cover it.", "The values leave out spin–orbit coupling.", "The remaining notes are on the crystal's structure and ground state.", "Nearly all the compounds of Fr from which the hull is built are copies of like elements' compounds, so a missing competing phase is likelier than usual.", "The gap in r²SCAN is typically 20 to 30% too narrow, by our tests."], "caution": "Some of these results are doubtful; see the notes after them.", "structure": {"cell": {"a": 5.821, "b": 5.979, "c": 8.103, "beta": 107.72}, "sites": [["Fr", "2e", 0.2076, 0.25, 0.4343], ["Ca", "2e", 0.2894, 0.25, 0.961], ["As", "2e", 0.746, 0.25, 0.8537], ["O", "2e", 0.9132, 0.25, 0.7157], ["O", "2e", 0.9429, 0.25, 0.0556], ["O", "4f", 0.4456, 0.5283, 0.1705]], "relaxed_in": "r²SCAN", "starting_structure": "a guess, made by putting other elements into another crystal's structure, with its cell estimated from like compounds, by learned potentials and a fit to DFT's volumes"}, "values": {"sites": {"Fr": {"Vzz_1e21_V_per_m2": -20.9, "asymmetry": 0.89}, "Ca": {"Vzz_1e21_V_per_m2": -1.7, "asymmetry": 0.48, "isotope": "43Ca", "quadrupole_coupling_size_MHz": 1.67, "highest_NQR_line_MHz": 0.35}, "As": {"Vzz_1e21_V_per_m2": 3.12, "asymmetry": 0.62, "Vzz_axis": "along b", "isotope": "75As", "quadrupole_coupling_size_MHz": 23.5, "highest_NQR_line_MHz": 12.5}, "O1": {"Vzz_1e21_V_per_m2": 12.5, "asymmetry": 0.08, "isotope": "17O", "quadrupole_coupling_size_MHz": 7.71, "highest_NQR_line_MHz": 2.31}, "O2": {"Vzz_1e21_V_per_m2": 11.7, "asymmetry": 0.02, "isotope": "17O", "quadrupole_coupling_size_MHz": 7.23, "highest_NQR_line_MHz": 2.17}, "O3": {"Vzz_1e21_V_per_m2": 11.7, "asymmetry": 0.07, "isotope": "17O", "quadrupole_coupling_size_MHz": 7.27, "highest_NQR_line_MHz": 2.18}}}, "ground_state": {"method": "r²SCAN", "program": "dft", "energy_above_hull_meV_per_atom": 0, "magnetic_order": "none"}, "notes_on_the_results": {"notes": ["By Löwdin's projections, As's p orbital along the axis of Vzz holds 0.69 electrons, and the two across it 0.69 each on average. These counts move charge from anions to cations, so they compare only between sites with like neighbours, and to about 0.03 electron. In our tests an imbalance of under 0.2 electron followed the gradient poorly.", "Where the asymmetry is near 1, Vzz's sign and axis say little."]}, "run_times": {"this_property": ["r²SCAN single point with electric field gradients (14 atoms, 160 k-points): 16 s on 16 vCPUs (Intel Xeon).", "r²SCAN single point (14 atoms, 160 k-points): 24 s on 16 vCPUs (Intel Xeon).", "Together these used 11 vCPU-minutes."]}}